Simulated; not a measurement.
{"step": "CH3N(C)CH2CCH* → CH3N(C)CH2C* + CH*", "face": "Ni(111)", "about": "Part of a network of reactions for the thermal atomic layer deposition of Ni on itself. The slab was cut from the crystal at rev-vdW-DF2's lattice (a = 3.497 Å), and is 6.1 Å thick, with its lowest 50% of atoms held. It's a magnet in rev-vdW-DF2, with up to 0.7 μB on an atom, and the learned potentials that proposed its structures take no spin. In rev-vdW-DF2's tests of this slab with Cl, CO and an adatom, a finer k-mesh than the energies' moved an energy of adsorption by up to 0.01 eV (0.8%), a wider cell (where the site was the same) by 0.007 eV (0.4%), and more held layers by 0.01 eV (0.6%), where the percentages are of those energies' mean size. r²SCAN+rVV10 makes the clean slab a stronger magnet than rev-vdW-DF2 does (0.81 μB an atom against 0.65), and can stand apart on it: counted from CH₄ and H₂, it puts a C atom 0.48 eV higher, against at most 0.13 on the pure metals without spin.", "method": "Plane-wave PAW DFT in our DFT code. rev-vdW-DF2 made the structures and vibrations, from starts that learned potentials proposed, and r²SCAN+rVV10, optB88-vdW and RPBE are single points on those structures. optB88-vdW is close kin to rev-vdW-DF2, so their agreement shows little, and RPBE has no dispersion, so it binds large fragments too weakly. A star marks what is adsorbed. Each fragment is alone in its cell on a clean face, where a film that grows is crowded and rough. Energies are electronic, with no zero-point energy unless they say so. The slab is Ni64, with its lowest 32 atoms held, in a cell of 0.85 nm² by 22.5 Å, with a dipole correction. Its k-mesh is 2×2 shifted for structures and 3×3 shifted for energies, which are extrapolated from a Gaussian smearing of 0.2 eV. Each energy had a search for lower electronic states. rev-vdW-DF2's also tested for a magnet, and the other methods have spin only where it found one. Wavenumbers are with the slab held still, so by the reduced mass the stretch of a bond to one of its atoms is too low, by up to about half where that atom is much the lighter. Reactants and products are each at their lowest found, and apart, from runs that aren't among those timed here. Atoms count as bonded within 1.22 times the sum of their covalent radii plus 0.1 Å, and hollows of different stacking aren't told apart.", "search": "The learned potential PET-MAD began 18 scans and 40 guesses with the bonds half made, and refined the lowest, which it also tried at 24 other places. Another learned potential climbed from 32 copies of the lowest tops. DFT tried 3 of the lowest paths, and a lower one may exist. Moves between sites and conformers are taken to be faster than the step. One calculator jumped between all these structures, which is the likely cause of any warning on its trajectory's energy.", "known_errors": ["Against 15 barriers of small molecules on Ru, Rh, Ir and NiAl, derived from measurements (three are those of functionals that match molecular beams, one of them RPBE), the mean absolute error was 0.41 eV (46% of the mean size) in rev-vdW-DF2, 0.50 (55%) in r²SCAN+rVV10, 0.35 (39%) in optB88-vdW and 0.16 (18%) in RPBE. On average rev-vdW-DF2 put the 7 from the gas 0.56 eV (77%) too low, the 5 splittings on the surface 0.29 eV (31%) too low and the 3 recombinations 0.28 eV (22%) too high. In rev-vdW-DF2, 29 differences between them of over 0.2 eV (0.87 on average) were 58% off, and 86% had the right sign. So rev-vdW-DF2 missed our pass mark (0.2 eV and 25%, with differences under 50% off and 85% right in sign). RPBE met it. Trends between faces are barely tested. No measured case had a halogen, a precursor or a large ligand, or was on Mo or a silicide.", "A random 162 steps were searched again on PET-MAD alone, about three times as hard and from another seed. In rev-vdW-DF2 its top was over 0.1 eV lower (about 14% of a typical barrier) in 24, and that much higher in 11. Only 10 of the lower ones were converged saddles that lead to the products, and those were at most 0.5 eV lower.", "As a test of the program alone, VASP made r²SCAN+rVV10 single points on the same structures for 1099 steps of smaller fragments without spin. Its barriers differed from our DFT code's by a mean 0.004 eV (0.6% of their mean size), and by at most 0.03."], "outcome": "The top is a saddle that was converged on DFT's forces, with a negative curvature along its mode. DFT relaxations from its two sides gave the structures before and after it. Those could stop at 0.05 eV/Å, so either may be a shelf and no true minimum.", "top_above_the_reactants_eV": {"rev-vdW-DF2": 1.18, "r²SCAN+rVV10": 1.27, "optB88-vdW": 1.18, "RPBE": 1.22, "range": "0.09 eV, 7% of their mean size (0.09 eV without RPBE)"}, "reaction_energy_eV": {"rev-vdW-DF2": 0.43, "r²SCAN+rVV10": 0.62, "optB88-vdW": 0.41, "RPBE": 0.41, "range": "0.21 eV, 45% of their mean size (0.21 eV without RPBE)", "signs": "agree"}, "rates": {"about": "By transition-state theory, at kT/h over the highest in free energy of the top and the two sides, with no tunnelling, diffusion or count of equivalent paths. Where two fragments meet, a constant is per site, and is to be multiplied by both coverages. The adsorbate's atoms vibrate harmonically on a rigid slab, with imaginary modes and those under 50 cm⁻¹ raised to that, which understates the entropy of what is loosely bound.", "°C": [200, 300, 400], "forward": {"rev-vdW-DF2_zero_point_change_to_the_top_eV": -0.07, "rev-vdW-DF2_prefactor_over_the_top_at_300_°C_per_s": "6.2e+12", "log10_rate_constant_per_s": {"rev-vdW-DF2": [0.9, 3.0, 4.5], "r²SCAN+rVV10": [-0.1, 2.2, 3.8], "optB88-vdW": [0.9, 3.0, 4.5], "RPBE": [0.5, 2.6, 4.2], "range": [1.0, 0.8, 0.7], "range_without_RPBE": [1.0, 0.8, 0.7]}}, "backward": {"rev-vdW-DF2_zero_point_change_to_the_top_eV": -0.02, "rev-vdW-DF2_prefactor_over_the_top_at_300_°C_per_s": "6.8e+12", "log10_rate_constant_per_s": {"rev-vdW-DF2": [5.0, 6.4, 7.4], "r²SCAN+rVV10": [6.0, 7.2, 8.1], "optB88-vdW": [4.8, 6.2, 7.2], "RPBE": [4.4, 5.9, 6.9], "range": [1.6, 1.3, 1.2], "range_without_RPBE": [1.2, 1.0, 0.9]}}}, "in_rev-vdW-DF2": {"apart": {"CH3N(C)CH2CCH*": "C to 3 Ni (×3)", "CH*": "C to 3 Ni", "CH3N(C)CH2C*": "C to 3 Ni (×2)"}, "along_the_path": {"before": {"eV_against_the_top_on_the_structures_mesh": -1.13, "parting_C10–C11_Å": 1.4, "bonded": "C to 3 Ni (×3)"}, "top": {"eV_against_the_top_on_the_structures_mesh": 0.0, "parting_C10–C11_Å": 1.94, "bonded": "C to 3 Ni (×3)"}, "after": {"eV_against_the_top_on_the_structures_mesh": -0.58, "parting_C10–C11_Å": 2.78, "bonded": "C to 3 Ni (×3)"}}, "at_the_top": {"bonds_to_the_slab_Å": {"C1–Ni(s)": [1.85, 1.85, 1.92], "C10–Ni(s)": [1.85, 1.88, 2.0], "C11–Ni(s)": [1.85, 1.86, 2.03]}, "own_bonds_Å": {"C1–N2": 1.34, "N2–C3": 1.45, "N2–C7": 1.48, "C7–C10": 1.52}, "bader_charge_e": -0.89, "bader_charges_e": {"C1": 0.11, "N2": -1.08, "C3": 0.34, "C7": 0.34, "C10": -0.38, "C11": -0.44}, "work_function_eV": {"clean": 5.33, "with_it": 3.87}, "d_band_centre_of_the_bonded_atoms_when_clean_eV": -1.46, "moment_of_the_cell_μB": {"clean": 41.45, "with_it": 38.05}, "largest_move_of_a_slab_atom_Å": 0.19, "wavenumbers_cm-1": "455i 61 121 151 159 233 257 348 363 383 458 484 547 603 662 672 843 877 905 1032 1077 1083 1148 1172 1220 1367 1394 1422 1426 1477 2879 2916 2921 2974 2985 3043", "structure_Å": "C1 0.00 0.00 1.27; N2 -0.12 0.51 2.51; C3 0.52 -0.06 3.68; H4 1.26 0.64 4.10; H5 1.02 -0.99 3.38; H6 -0.24 -0.29 4.46; C7 -0.89 1.77 2.64; H8 -1.84 1.56 3.17; H9 -0.30 2.48 3.25; C10 -1.18 2.31 1.26; C11 -2.12 4.01 1.29; H12 -2.20 4.18 2.37; Ni(s) 0.11 -1.48 0.18; Ni(s) -1.17 0.73 0.03; Ni(s) 1.34 0.66 0.07; Ni(s) -2.53 2.72 0.02; Ni(s) 0.11 2.87 0.05; Ni(s) -3.56 4.91 0.17; Ni(s) -1.11 4.98 0.09"}}, "run_times": ["a search for a fragment's poses with the learned potential PET-MAD (76 atoms): 766 s on 16 vCPUs (Intel Xeon).", "a search for a step's saddles with the learned potential PET-MAD (76 atoms): 1,082 s on 16 vCPUs (Intel Xeon).", "rev-vdW-DF2 search for a saddle and its ends in our DFT code, with the learned potential PET-MAD choosing the steps (76 atoms): 1,536 s on 16 vCPUs (Intel Xeon).", "rev-vdW-DF2 relaxation of a slab in our DFT code (64 atoms): 78 s on 16 vCPUs (AMD EPYC).", "rev-vdW-DF2 single point on a slab in our DFT code, with a search for lower electronic states, 3 runs (64 to 76 atoms): 145 to 417 s each on 16 vCPUs (AMD EPYC, Intel Xeon).", "r²SCAN+rVV10 single point on a slab in our DFT code, with a search for lower electronic states, 2 runs (64 to 76 atoms): 443 to 550 s each on 16 vCPUs (AMD EPYC, Intel Xeon).", "optB88-vdW single point on a slab in our DFT code, with a search for lower electronic states, 2 runs (64 to 76 atoms): 158 to 274 s each on 16 vCPUs (AMD EPYC).", "RPBE single point on a slab in our DFT code, with a search for lower electronic states, 2 runs (64 to 76 atoms): 316 to 470 s each on 16 vCPUs (Intel Xeon).", "searches for saddles and their ends with a learned potential, and not DFT (76 atoms): 12 s on one shared H100.", "rev-vdW-DF2 force constants of an adsorbate by finite differences in our DFT code, 2 runs (76 atoms): 786 to 971 s each on 16 vCPUs (AMD EPYC, Intel Xeon)."]}